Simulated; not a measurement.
{"reaction": "AlMe2(NHtBu) → AlMe2 + NHtBu", "what": "Loss of NHtBu from (tert-butylamido)dimethylaluminium as a radical, in the gas", "ligands": {"Me": "methyl", "NHtBu": "tert-butylamido"}, "about": "Each species is calculated as one uncharged molecule in vacuum, in its lowest form found, whatever its form in a real solid, liquid or vapour. Molecules are chosen to fill series, and some have never been made.", "series": ["Loss of NHtBu from MMe2(NHtBu) as a radical, in the gas", "Loss of X from AlMe2X as a radical, in the gas", "Loss of NHtBu from Al(NHtBu)Z2 as a radical, in the gas"], "method": {"program": "The DFT code, in Gaussian basis sets, with all electrons and scalar relativity (X2C).", "structures": "Shapes, conformers and spins were searched with the learned potential OrbMol-v2. The lowest few of each spin were then relaxed in PBE0-D3(BJ), which also gave the harmonic vibrations. That used x2c-TZVPPall on C and H, and the energies' basis on other atoms.", "energies": "Single points on those structures, each with a search for lower electronic states, in x2c-TZVPPall (quadruple zeta from K on) with added diffuse functions, and with no counterpoise correction. Open shells are unrestricted, and so is a singlet where that lowers it. Each species has the spin that is lowest in ωB97M-V, which is the main method. ωB97M(2) is a double hybrid.", "CCSD(T)": "On restricted Hartree–Fock orbitals, in x2c-TZVPPall, plus MP2's change on going to x2c-QZVPPall with added diffuse functions. Hf to Hg instead have cc-pwCVTZ-PP and cc-pwCVQZ-PP, with core potentials. The valence is correlated, with any shells just under it, and the rest is frozen. It isn't extrapolated to a complete basis.", "thermal_terms": "An ideal gas at 1 bar, of rigid rotors with PBE0-D3(BJ)'s unscaled harmonic vibrations. The entropy of modes under about 100 cm⁻¹ is damped by Grimme's formula. Only one conformer counts, so entropies and free energies of floppy molecules are rough. All the methods share these terms, and the spin–orbit shift.", "charges_and_bond_orders": "Intrinsic charges and spin populations come from the DFT code's own form of intrinsic atomic orbitals, and bond orders are Wiberg–Mayer indices in similar orbitals.", "spin_orbit_coupling": "Only degenerate radicals' first-order lowering is counted, from their PBE0 orbitals, or for a free atom from the DFT code's built-in PBE atom."}, "check_against_measurements": "This reaction counts as unchecked, as the check had too few cases like it. On 36 measured main-group bond enthalpies (nearly all to H, halogens or alkyls, and none of them to Ga or In), ωB97M-V is off by a mean of 10 kJ/mol (3.1%), and passes the marks that were set beforehand.", "check_of_the_search": "Of 139 random reactions that were searched again, with 2.5 times the effort and other random starts, 0 of 263 species and 2 of 32 saddles came out over 4 kJ/mol lower. The largest fall in a barrier was 41 kJ/mol (13%). The reaction enthalpies moved by a mean of 0.1 kJ/mol (0.04%). That leaves out 1 whose repeat hadn't ended.", "products_less_reactants": {"enthalpy_at_298_K_kJ_per_mol": {"ωB97M-V": 435.2, "PBE0-D3(BJ)": 405.2, "r²SCAN-D4": 399.8, "ωB97M(2)": 433.4, "CCSD(T)": 430.2}, "agreement": "The 5 values agree on its sign. They span 35 kJ/mol, or 8% of ωB97M-V's.", "its_parts_kJ_per_mol": {"ωB97M-V electronic energy": 448.9, "spin–orbit shift": 0.0, "PBE0-D3(BJ) zero-point energy": -16.1, "heating to 298 K": 2.4}, "PBE0-D3(BJ)_entropy_at_298_K_J_per_mol_K": 189, "ωB97M-V_Gibbs_energy_at_1_bar_kJ_per_mol": {"298 K": 379, "500 K": 339, "700 K": 299}, "D3(BJ)_dispersion's_part_of_PBE0's_value_kJ_per_mol": 11.8}, "the_broken_bond_in_PBE0-D3(BJ)": {"ligand": "NHtBu", "distances_Å": {"Al–N": 1.779}, "bond_order": 0.97, "relaxed_force_constant_N_per_m": 368, "ligand's_intrinsic_charge_e": -0.36, "ligand's_Bader_charge_e": -0.8, "electronic_energy_to_part_the_unrelaxed_fragments_kJ_per_mol": 422, "their_relaxation_afterwards_kJ_per_mol": {"the rest": -2, "the ligand": -3}}, "ceilings_on_the_rate": {"method": "A rough ceiling, as no path was searched: the equilibrium constant, times the rate at which the two products would rejoin if every collision of hard spheres 5 Å across did so, and at most kT/h. A barrier to rejoining, a change of spin or the need to line up makes the real rate lower, perhaps by powers of ten. It's the forward rate alone, in the high-pressure limit, so a small molecule at a reactor's pressure can be far slower, and a surface far faster. The rates aren't checked against measurements, and an error of 10 kJ/mol changes one 8-fold at 300 °C. The methods share their entropies, whose error can be tenfold too, and isn't in the spread.", "200 °C": {"log10_of_the_rate_per_s": {"ωB97M-V": -28.2, "PBE0-D3(BJ)": -24.9, "r²SCAN-D4": -24.3, "ωB97M(2)": -28.0, "CCSD(T)": -27.6}, "spread_across_methods_in_powers_of_ten": 3.9, "in_ωB97M-V": {"set_by": "the products' parting", "ΔH_kJ_per_mol": 434, "log10_of_the_prefactor_of_exp(−ΔH/RT)_per_s": 19.8}}, "300 °C": {"log10_of_the_rate_per_s": {"ωB97M-V": -19.8, "PBE0-D3(BJ)": -17.0, "r²SCAN-D4": -16.6, "ωB97M(2)": -19.6, "CCSD(T)": -19.3}, "spread_across_methods_in_powers_of_ten": 3.2, "in_ωB97M-V": {"set_by": "the products' parting", "ΔH_kJ_per_mol": 433, "log10_of_the_prefactor_of_exp(−ΔH/RT)_per_s": 19.7}}, "400 °C": {"log10_of_the_rate_per_s": {"ωB97M-V": -13.9, "PBE0-D3(BJ)": -11.6, "r²SCAN-D4": -11.1, "ωB97M(2)": -13.8, "CCSD(T)": -13.5}, "spread_across_methods_in_powers_of_ten": 2.7, "in_ωB97M-V": {"set_by": "the products' parting", "ΔH_kJ_per_mol": 432, "log10_of_the_prefactor_of_exp(−ΔH/RT)_per_s": 19.7}}}, "species": [{"species": "AlMe2(NHtBu)", "name": "(tert-butylamido)dimethylaluminium", "formula": "C6H16AlN", "spin": "singlet", "starts_relaxed": {"by the learned potential": 32, "by DFT, until clearly higher": 2}, "in_PBE0-D3(BJ)": {"bonds_to_the_centre": [{"ligand": "Me", "count": 2, "distances_Å": {"Al–C": 1.956}, "bond_order": 0.83, "relaxed_force_constant_N_per_m": 228, "ligand's_intrinsic_charge_e": -0.38}, {"ligand": "NHtBu", "count": 1, "distances_Å": {"Al–N": 1.779}, "bond_order": 0.97, "relaxed_force_constant_N_per_m": 368, "ligand's_intrinsic_charge_e": -0.36}], "angles_degrees": {"C–Al–C": [122], "C–Al–N": [114, 124]}, "centre's_charge_e": {"intrinsic": 1.13, "Bader": 2.33}, "dipole_moment_D": 0.57, "highest_filled_level_eV": -6.59, "orbital_gap_eV": 6.17, "zero_point_energy_kJ_per_mol": 550.5, "entropy_at_298_K_J_per_mol_K": 454, "strongest_harmonic_infrared_bands_[cm⁻¹,km/mol]": [[720, 121], [748, 88], [1274, 141], [3118, 97], [3129, 116]], "atoms_Å": "Al 0.000 0.000 0.000; C -1.481 -1.244 -0.288; H -2.181 -0.879 -1.044; H -2.063 -1.413 0.621; H -1.109 -2.215 -0.627; C 1.854 -0.514 -0.351; H 2.130 -1.409 0.216; H 2.572 0.269 -0.098; H 2.000 -0.764 -1.407; C -1.392 3.728 0.026; C -1.308 2.533 0.976; C -1.081 3.037 2.401; C -2.615 1.756 0.922; N -0.205 1.668 0.584; H -1.567 3.387 -0.996; H -2.199 4.407 0.310; H -0.456 4.293 0.038; H -1.885 3.705 2.720; H -1.030 2.197 3.096; H -0.140 3.589 2.467; H -3.449 2.395 1.216; H -2.811 1.388 -0.088; H -2.588 0.900 1.599; H 0.668 2.175 0.660"}}, {"species": "AlMe2", "name": "dimethylaluminium", "formula": "C2H6Al", "spin": "doublet", "⟨S²⟩_in_ωB97M-V": 0.751, "starts_relaxed": {"by the learned potential": 16, "by DFT, until clearly higher": 1}, "in_PBE0-D3(BJ)": {"bonds_to_the_centre": [{"ligand": "Me", "count": 2, "distances_Å": {"Al–C": 1.969}, "bond_order": 0.87, "relaxed_force_constant_N_per_m": 207, "ligand's_intrinsic_charge_e": -0.38}], "angles_degrees": {"C–Al–C": [118]}, "centre's_charge_e": {"intrinsic": 0.76, "Bader": 1.49}, "centre's_intrinsic_spin_population": 0.82, "dipole_moment_D": 0.43, "highest_filled_level_eV": -4.98, "orbital_gap_eV": 3.22, "zero_point_energy_kJ_per_mol": 182.5, "entropy_at_298_K_J_per_mol_K": 312, "strongest_harmonic_infrared_bands_[cm⁻¹,km/mol]": [[672, 60], [738, 74], [1185, 15], [3021, 20], [3096, 20]], "atoms_Å": "Al 0.000 0.000 0.000; C 1.318 0.238 1.444; H 0.907 0.658 2.362; H 1.767 -0.732 1.685; H 2.128 0.891 1.100; C 0.656 -0.666 -1.733; H 1.182 -1.616 -1.586; H -0.125 -0.820 -2.479; H 1.383 0.043 -2.143"}}, {"species": "NHtBu", "name": "tert-butylaminyl radical", "formula": "C4H10N", "smiles": "CC(C)(C)[NH]", "spin": "doublet", "⟨S²⟩_in_ωB97M-V": 0.754}], "run_times": ["search over shapes, conformers and spins, with the learned potential OrbMol-v2, 3 runs (9 to 24 atoms): 30 to 206 s each on 4 vCPUs (AMD EPYC, Intel Xeon).", "PBE0-D3(BJ) relaxations and vibrations, in the DFT code (24 atoms): 228 s on 8 vCPUs (AMD EPYC).", "single points in four functionals, with PBE0's charges and bond orders, in the DFT code (24 atoms): 171 s on 8 vCPUs (AMD EPYC).", "PBE0-D3(BJ) relaxations and vibrations, in the DFT code, 2 runs (9 to 15 atoms): 30 to 48 s each on 4 vCPUs (AMD EPYC).", "single points in four functionals, with PBE0's charges and bond orders, in the DFT code, 2 runs (9 to 15 atoms): 47 to 65 s each on 4 vCPUs (AMD EPYC).", "CCSD(T) in a triple-zeta basis, and MP2 in a quadruple-zeta one, in the DFT code (24 atoms): 361 s on 32 vCPUs (AMD EPYC).", "CCSD(T) in a triple-zeta basis, and MP2 in a quadruple-zeta one, in the DFT code (9 atoms): 18 s on 8 vCPUs (AMD EPYC).", "CCSD(T) in a triple-zeta basis, and MP2 in a quadruple-zeta one, in the DFT code (15 atoms): 133 s on 16 vCPUs (AMD EPYC).", "PBE0-D3(BJ) single points of the two unrelaxed fragments, in the DFT code (9 atoms): 9 s on 8 vCPUs (AMD EPYC)."]}